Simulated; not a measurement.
{"formula": "ZrCu4Ag", "space_group": "F-43m", "property": "plasma frequency and Fermi velocity", "method": {"name": "r²SCAN", "program": "The DFT code and BoltzTraP2 26.3.1", "known_error": "In our tests on 28 metals, its plasma frequencies missed the measured ones by 13% in the median and were mostly too high, most of all in the magnets Fe and FeSn, at 1.7 and 2.6 times the measured."}, "notes": ["BoltzTraP2 interpolated the bands from 560 irreducible k-points. The sums over the Fermi surface are at 300 K, without spin–orbit coupling. The plasma frequency is Drude's, unscreened. All electrons are taken to have one mean free path λ, which isn't calculated. Correlations that make electrons heavier are left out."], "values": {"plasma_frequency_eV": 4.11, "rms_fermi_velocity_1e5_m_per_s": 3.79, "resistivity_times_mean_free_path_1e-16_ohm_m2": 11.6}, "structure": {"cell": {"a": 6.935}, "sites": [["Zr", "4a", 0, 0, 0], ["Cu", "16e", 0.6245, 0.6245, 0.6245], ["Ag", "4c", 0.25, 0.25, 0.25]], "relaxed_in": "r²SCAN", "starting_structure": "a calculated one from the Materials Project"}, "ground_state": {"method": "r²SCAN", "program": "dft", "energy_above_hull_meV_per_atom": 0, "magnetic_order": "none"}, "run_times": {"this_property": ["r²SCAN single point with band energies, 6 runs (6 atoms, 8×8×8 k-mesh): from 7 s (bands at 45 k-points) to 37 s (bands at 320 k-points) on 4 vCPUs, summing to 1.9 min.", "r²SCAN single point with band energies (6 atoms, 8×8×8 k-mesh, bands at 560 k-points): 10 s on 16 vCPUs (AMD EPYC).", "BoltzTraP2, band interpolation and Boltzmann transport, 4 runs (6 atoms, 5 bands): from 4 s (45 irreducible k-points) to 8 s (560 irreducible k-points) on 4 vCPUs (AMD EPYC), summing to 23 s.", "Together these used 12 vCPU-minutes."]}}